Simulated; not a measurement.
{"formula": "Cu2ZnSiS4", "space_group": "Pmn2_1", "property": "relaxed structure and ground state", "method": {"name": "r²SCAN+D3", "program": "dft", "in_general": "The crystal is relaxed with density functional theory in a plane-wave PAW code, using r²SCAN+D3, with spin. That is r²SCAN, a meta-GGA functional, with the D3(BJ) correction for dispersion forces. DFT starts from a learned potential's guess (PET-MAD or PET-OMat) where that lies near the starting structure, and from the starting structure too where the guess goes far. A few collinear magnetic orders are tried wherever a moment survives, and the relaxation keeps the starting symmetry unless such an order lowers it. All this is at 0 K, for perfectly ordered crystals, without zero-point energy, spin–orbit coupling or a Hubbard U. D3 adds an attraction between pairs of atoms, whose strength goes by their elements and their numbers of neighbours. It is used with Becke–Johnson damping and without its three-body term. D4 has one, but its pair terms differ too, since they depend on charges and have other fitted numbers. In the binding between layers, chains or molecules, that difference outweighed the triples in about half of 38 crystals that we compared. For some elements the pairs' strength can change abruptly with the number of neighbours, which put steps of up to 75 meV per atom in the energies of their measured crystals as we scaled the cells. Such steps turned up with Cr, Mn, Fe, Co, Ni, Ge, Mo, Tc, Ru, Pd, In, Sn, W, Re, Tl and Pb, though seldom with some of them."}, "structure": {"cell": {"a": 7.267, "b": 6.371, "c": 6.086}, "sites": [["Cu", "4b", 0.2478, 0.1719, 0], ["Zn", "2a", 0, 0.3478, 0.4904], ["Si", "2a", 0, 0.6704, 0.9893], ["S", "2a", 0, 0.3547, 0.8731], ["S", "2a", 0, 0.6804, 0.3405], ["S", "4b", 0.2376, 0.8347, 0.8706]], "relaxed_in": "r²SCAN+D3", "starting_structure": "a measured one from the Crystallography Open Database", "before_relaxation": {"space_group": "Pmn2_1", "cell": {"a": 7.437, "b": 6.4, "c": 6.139}, "sites": [["Cu", "4b", 0.2474, 0.1743, 0], ["Zn", "2a", 0, 0.3475, 0.496], ["Si", "2a", 0, 0.6743, 0.9921], ["S", "2a", 0, 0.3611, 0.874], ["S", "2a", 0, 0.6784, 0.3411], ["S", "4b", 0.2373, 0.8276, 0.8783]]}}, "values": {"volume_Å3_per_atom": 17.61, "density_g_per_cm3": 4.11, "formation_energy_eV_per_atom": -0.674, "band_gap_eV": 1.87, "least_direct_gap_eV": 1.87, "magnetic_order": "none"}, "measured": ["Measured at an unlisted temperature: a = 7.437 Å, b = 6.400 Å and c = 6.139 Å (Rosmus and Aitken, Acta Crystallographica E, 2011; COD 2229829). The relaxed volume is 3.6% smaller. In the measured cell, the relaxed fractional coordinates put every atom within 0.06 Å of its measured place."], "notes_on_the_results": {"notes": ["Relaxed Cu₂ZnSiS₄: space group Pmn2_1, 16 atoms in the primitive cell, 17.61 Å³ per atom, 4.11 g/cm³", "Neighbours: Cu has 4 S (1 at 2.26, 2 at 2.28 and 1 at 2.29 Å) [CuS₄ tetrahedron, angles 106 to 113°]. Zn has 4 S (1 at 2.31, 1 at 2.33 and 2 at 2.35 Å) [ZnS₄ tetrahedron]. Si has 4 S (1 at 2.13 and 3 at 2.14 Å) [SiS₄ tetrahedron]. S1 has 1 Si at 2.13 Å, 2 Cu at 2.28 Å and 1 Zn at 2.33 Å. S2 has 1 Si at 2.14 Å, 2 Cu at 2.28 Å and 1 Zn at 2.31 Å. S3 has 1 Si at 2.14 Å, 2 Cu at 2.26 and 2.29 Å and 1 Zn at 2.35 Å. The shortest Cu–Zn distance is 3.57 Å, Cu–Cu 3.60 Å, Zn–Si 3.64 Å and Cu–Si 3.64 Å.", "Formation energy: −0.674 eV per atom, from fcc Cu (space group Fm-3m), hcp Zn (space group P6_3/mmc), Si (space group Fd-3m) and orthorhombic S₈ (space group Fddd).", "Magnetism: no moments survive from a start with parallel spins.", "Band gap (r²SCAN+D3): 1.87 eV, direct, at Γ."]}, "run_times": {"this_calculation": ["r²SCAN+D3 single point, 2 runs (16 atoms): 20 s (36 k-points, spin-polarised) and 22 s (150 k-points) on 4 vCPUs (AMD EPYC).", "r²SCAN+D3 relaxation (16 atoms, 36 k-points, 6 steps): 17 s on 4 vCPUs (AMD EPYC).", "r²SCAN+D3 single point with band energies (16 atoms, 36 k-points, bands at 72 k-points): 12 s on 16 vCPUs (AMD EPYC).", "r²SCAN+D3 single point with band energies (16 atoms, 36 k-points, bands at 4 k-points): 9 s on 4 vCPUs (AMD EPYC).", "s-dftd3, D3 dispersion energies at several volumes (16 atoms): 1 s on 4 vCPUs (AMD EPYC).", "Together these used 7.8 vCPU-minutes."]}}